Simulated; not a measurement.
{"formula": "CdInF5", "space_group": "C2/c", "property": "electric field gradients and quadrupole couplings", "method": {"name": "r²SCAN", "program": "dft", "known_error": "In our tests on 74 crystals, 83 quadrupole couplings of various elements lay typically 10% from the measured ones, and within 25% four times in five, though small ones can be far off."}, "notes": ["The gradients are for atoms at rest. Vzz is the tensor's principal value of largest size. A coupling is the size of eQVzz/h, for the isotope's tabulated quadrupole moment Q (Stone, IAEA, INDC(NDS)-0833, 2021). A site's number counts its element's sites in the structure's order.", "Spin–orbit coupling is left out, which can move the gradients at and beside In. In our tests it moved some heavy elements' by next to nothing, and Bi's in Bi₂Se₃ by over half.", "The remaining notes are on the crystal's structure and ground state.", "The gap of a halide in r²SCAN is typically 25 to 35% too narrow, by our tests."], "caution": "Some of these results are doubtful; see the notes after them.", "structure": {"cell": {"a": 9.194, "b": 6.66, "c": 7.942, "beta": 115.26}, "sites": [["Cd", "4e", 0, 0.463, 0.25], ["In", "4a", 0, 0, 0], ["F", "4e", 0, 0.1045, 0.25], ["F", "8f", 0.0231, 0.3055, 0.9687], ["F", "8f", 0.2426, 0.0422, 0.632]], "relaxed_in": "r²SCAN", "starting_structure": "a calculated one from the Alexandria database"}, "values": {"sites": {"Cd": {"Vzz_1e21_V_per_m2": -9.09, "asymmetry": 0.04}, "In": {"Vzz_1e21_V_per_m2": 9.09, "asymmetry": 0.38, "Vzz_axis": "at 88° to its shortest bond (to F)", "isotope": "115In", "quadrupole_coupling_size_MHz": 170, "highest_NQR_line_MHz": 27.9}, "F1": {"Vzz_1e21_V_per_m2": -8.31, "asymmetry": 0.84}, "F2": {"Vzz_1e21_V_per_m2": 8.21, "asymmetry": 0.88}, "F3": {"Vzz_1e21_V_per_m2": 13.4, "asymmetry": 0.03}}}, "ground_state": {"method": "r²SCAN", "program": "dft", "energy_above_hull_meV_per_atom": 48, "magnetic_order": "none"}, "notes_on_the_results": {"notes": ["By Löwdin's projections, In's p orbital along the axis of Vzz holds 0.30 electrons, and the two across it 0.32 each on average. These counts move charge from anions to cations, so they compare only between sites with like neighbours, and to about 0.03 electron. In our tests an imbalance of under 0.2 electron followed the gradient poorly.", "Where the asymmetry is near 1, Vzz's sign and axis say little."]}, "run_times": {"this_property": ["r²SCAN single point with electric field gradients (14 atoms, 192 k-points): 10 s on 16 vCPUs (Intel Xeon).", "r²SCAN single point (14 atoms, 192 k-points): 9 s on 16 vCPUs (Intel Xeon).", "Together these used 5.1 vCPU-minutes."]}}